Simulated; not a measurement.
{"formula": "Cs3NbBr7", "space_group": "Cm", "property": "orbital make-up of the electronic states", "method": {"name": "r²SCAN+rVV10, with Löwdin's projections of the states", "program": "our DFT code", "known_error": "In our tests on 61 crystals, our DFT code and VASP agreed within 0.05 eV on a centre and 1 point on a share nine times in ten, but another choice of orbitals often changes a share by 10 to 60% of itself, and typically moves a centre by 0.1 eV, or by 0.3 for an early metal's d and 0.7 for a metal's p."}, "notes": ["Our DFT code projects the states on free atoms' orbitals, made orthogonal by Löwdin's method, and our own script averages over energy, so counts and shares are approximate.", "A shell's centre is the mean energy of the middle 80% of its filled states, over all its element's atoms, and its marks are the means around their 10% and 90% points. Its count includes its share of the bonds, so a formally empty shell has one too.", "Energies are from the valence-band top, and states are counted down to −17 eV. A shell may have gaps between its marks, so its centre is a mean and needn't be a level. Weight in a distant band can pull a mark far out, and the centre too.", "The shares of the highest filled and the lowest empty state are means over any states that are degenerate with them. Those within 0.3 eV can differ, since a flatter band nearby can outweigh that state.", "The rest of the states lies in shells that aren't named, such as most elements' outer s, or in no orbital, as between the atoms. Most metals' empty p shells aren't projected on, so their neighbours' counts and shares take in part of that weight.", "The empty d shell of Cs isn't projected on, so the other atoms' shares take in part of that weight.", "These states are calculated without spin–orbit coupling, which would split Br 4p and Cs 5p.", "The remaining notes are on the crystal's structure and ground state.", "Without a U, the gap in r²SCAN+rVV10 of a compound with moments on an open d shell can be several times too narrow.", "r²SCAN+rVV10 can choose the wrong magnetic order, or give one to a crystal that really has none."], "caution": "The crystal's structure or ground state is in some doubt; see the notes after the results.", "structure": {"cell": {"a": 9.487, "b": 10.41, "c": 9.261, "beta": 109.51}, "sites": [["Cs", "2a", 0, 0, 0], ["Cs", "4b", 0.0904, 0.2603, 0.5223], ["Nb", "2a", 0.4978, 0, 0.0424], ["Br", "2a", 0.38, 0, 0.2652], ["Br", "2a", 0.601, 0, 0.8163], ["Br", "2a", 0.8865, 0, 0.596], ["Br", "4b", 0.1847, 0.3262, 0.1855], ["Br", "4b", 0.3134, 0.1754, 0.9016]], "relaxed_in": "r²SCAN+rVV10", "starting_structure": "a calculated one from the Alexandria database"}, "values": {"filled_shells": {"Cs 5p": {"electrons_per_atom": 6.0, "centre_eV": -8.28, "lower_mark_eV": -8.5, "upper_mark_eV": -8.1}, "Nb 4d": {"electrons_per_atom": 3.6, "centre_eV": null, "lower_mark_eV": null, "upper_mark_eV": 0.0}, "Br 4p": {"electrons_per_atom": 5.5, "centre_eV": -2.83, "lower_mark_eV": -4.4, "upper_mark_eV": -1.7}}, "shares_within_0.3_eV_of_the_valence_band_top_percent": {"Nb 4d": 66, "Br 4p": 30, "the rest": 4}, "shares_within_0.3_eV_of_the_conduction_band_bottom_percent": {"Nb 4d": 71, "Br 4p": 25, "the rest": 4}, "shares_of_the_highest_filled_state_percent": {"Nb 4d": 66, "Br 4p": 32, "the rest": 3}, "shares_of_the_lowest_empty_state_percent": {"Nb 4d": 75, "Br 4p": 20, "the rest": 4}, "other_spins_edge_below_the_valence_band_top_eV": 1.45, "other_spins_edge_above_the_conduction_band_bottom_eV": 0.48, "top_and_bottom_have_opposite_spins": false}, "ground_state": {"method": "r²SCAN+rVV10", "program": "our DFT code", "energy_above_hull_meV_per_atom": 91, "magnetic_order": "ferromagnetic", "kind_of_order_is_decided_in_this_method": false}, "notes_on_the_results": {"notes": ["Part of Nb 4d lies far down, among the s bands, which pull its lower mark down to −8.9 eV, and can pull its centre too, which comes out at −3.59 eV, so neither is given as a value.", "The highest energy at which Cs 5p holds most of the states is −8.08 eV, and the next band begins 3.10 eV above that.", "The remaining notes are on the crystal's structure and ground state.", "The magnetic order is undecided, since the lowest states are too close to rank with confidence."]}, "run_times": {"this_property": ["Our DFT code, r²SCAN+rVV10 single point with density of states (11 atoms, 100 k-points, 448-point k-mesh for the density of states, spin-polarised): 75 s on 16 vCPUs (AMD EPYC)."]}}